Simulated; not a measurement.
{"formula": "Sr4Al6O12Te", "space_group": "I-43m", "property": "second-order optical susceptibility", "method": {"name": "r²SCAN perturbation theory to third order, for the electrons at low frequency with the ions held", "program": "The DFT code, with our own scripts for the figures over directions", "known_error": "In our tests on 17 crystals with gaps over 1.5 eV in r²SCAN, a main entry was typically 15% from the one measured with infrared light and at worst 3 times it, in NaNO₂, and small entries were far rougher."}, "notes": ["The response has local fields but no excitons, and keeps r²SCAN's own gap, which is about 3.3 eV on its k-mesh, though a mesh can miss the band edges.", "d is half of χ⁽²⁾, in Voigt's notation with x, y and z along a, b and c. Symmetry, and Kleinman's at low frequency, gives the entries that aren't listed, and all change sign in the inverted crystal.", "A powder's d is Kurtz and Perry's root mean square over orientations, which ignores phase matching. The largest d is a size, without its sign.", "Miller's ratio is the powder's d over the cube of the mean linear susceptibility.", "A direction in square brackets is a lattice vector's.", "The values leave out spin–orbit coupling.", "The remaining notes are on the crystal's structure and ground state.", "The gap in r²SCAN is typically 20 to 30% too narrow, by our tests.", "With spin–orbit coupling a gap in r²SCAN is usually too narrow, so it needn't be nearer the real one than the gap without."], "values": {"powder_d_pm_per_V": 0.95, "largest_d_with_pump_and_harmonic_polarised_alike_pm_per_V": 1.29, "light_polarised_for_that_d": "along [111]", "d_pm_per_V": {"d14": -1.12}, "refractive_index": 1.708, "miller_ratio_pm_per_V": 0.134}, "structure": {"cell": {"a": 9.393}, "sites": [["Sr", "8c", 0.2075, 0.2075, 0.2075], ["Al", "12d", 0.25, 0.5, 0], ["O", "24g", 0.1564, 0.1564, 0.4653], ["Te", "2a", 0, 0, 0]], "relaxed_in": "r²SCAN", "starting_structure": "a calculated one from the Materials Project"}, "ground_state": {"method": "r²SCAN", "program": "dft", "energy_above_hull_meV_per_atom": 0, "magnetic_order": "none"}, "run_times": {"this_property": ["r²SCAN DFPT Raman tensors and χ⁽²⁾ with their ground state (23 atoms, 2×2×2 k-mesh, 3×3×3 k-mesh for the density and further k-points of its own for the field's response): 88 s on 16 vCPUs (AMD EPYC)."]}}